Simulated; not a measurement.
{"material": "amorphous SiO₂/largely crystalline HfO₂ with an oxide layer of Na", "family": "dipole layers between amorphous silica and largely crystalline hafnia", "design": {"dopant": "Na", "codopant": null, "share": 50}, "added_cations_1e14_per_cm2": {"Na": 7.26}, "method": "Learned potentials made this structure. NEP89 quenched the two films, and PET-MAD relaxed them, and then, with every mass set to 25 u, melted the middle of the stack at 5000 K, held it at 3200 K for 4.5 ps, cooled it to 1400 K in 9 ps and then to 100 K, and relaxed it. r²SCAN at 500 eV (PAW, Γ point, dipole correction) then relaxed it for up to 12 steps, towards 0.12 eV/Å. Atoms tagged 0 stayed where the potentials put them, and those tagged 2 moved as one body. The undoped stacks' and crystalline oxides' values were calculated beforehand in the DFT code, with the same PAW files. A threshold shift is the vacuum step of a blank, which is the same stack with a layer of HfO₂, less this stack's.", "check_against_measurements": "This method missed its check: for six elements, differences between mean shifts were 0.32 V off, where 0.25 was allowed and predicting no change gives 0.44. That supports a large change's direction, and not its size. The other quantities are unchecked. No measured shift was compared for Na.", "limits": "There is no silicon channel, gate metal or fixed charge, and the layer was put at the interface by hand. The potentials have no explicit long-range electrostatics. PET-MAD's energies favour large dipoles more than r²SCAN's do, so it probably exaggerates differences between layers. The slab's free faces can set its gap. The melt's height is fixed by an assumed volume for each oxide, which the added thickness mostly repeats.", "note": "This is one small glass. Its step scatters from glass to glass by 0.6 to 1.2 V, depending on the layer, so only the mean of many is a prediction. A state's shares are as the DFT code divides it among the atoms, and another division would give other shares.", "zero_of_the_shifts": "The blank only adds HfO₂ to HfO₂, which should shift nothing, yet its vacuum step lies 0.26 ± 0.05 V from that of the stack with no layer, for an unknown cause. So the zero of these shifts is unsure by about that much, and those from the blank were mostly more negative than the measured ones.", "threshold_shift_of_all_cells_V": {"mean": -1.595, "standard_error": 0.097, "cells": 127, "mean_from_the_stack_with_no_layer": -1.33}, "r2SCAN": {"vacuum_step_hafnia_less_silica_eV": 2.778, "slab_gap_eV": 1.571, "highest_filled_state_shares": {"Si": 0.0, "O": 0.92, "Hf": 0.05, "Na": 0.03}, "lowest_empty_state_shares": {"Si": 0.27, "O": 0.68, "Hf": 0.0, "Na": 0.04}, "threshold_shift_V": -4.17, "largest_force_left_eV_per_angstrom": 0.078, "dopants": {"Na": {"effective_coordination_number": 4.13, "oxygen_bond_angstrom": 2.35, "share_of_its_oxygens_on_Si": 0.71, "share_of_its_oxygens_on_Hf": 0.35}}, "Si_O_Si_bridges": 45, "oxygens_on_one_Si": 6, "O_O_bonds": 0}, "structure_from_the_learned_potentials": {"cell_angstrom": [10.5, 10.5, 28.0], "elements": "Si O O O O O O O O O Si Si O Si O O O O O Si O O Si Si Si O O Si O O O O O Si Si Si Si O O O Si O Si O O Si O Si O O O O O O O Si Si O O Si O Si Si O O Si O O O O O Si Hf Hf O Hf Hf O O O Hf O Hf O O O O O O O O O O O Hf Hf O O O O O O O O O O O Hf O O O Hf O Hf Hf O Hf O O Hf O Hf Hf O O Hf O O Hf O O Hf Hf O Hf O O O Hf O Hf O O Hf Na O Na O Na Na Na Na O Na O Na", "tags": "010010000000111110100001100110100011110101010110101010110010011000011110111212122212222222211122112221121221121212111212122211122111212111121221111111111111", "positions_angstrom": [[1.001, 0.464, 6.172], [0.671, 9.034, 9.786], [0.733, 9.462, 5.546], [10.414, 1.648, 5.831], [1.989, 9.231, 12.268], [9.079, 9.995, 8.51], [3.467, 5.588, 7.384], [7.79, 6.24, 5.184], [2.524, 7.428, 5.559], [0.857, 7.606, 7.497], [3.625, 1.691, 6.636], [9.263, 5.832, 5.767], [7.82, 9.574, 10.505], [3.477, 9.158, 12.974], [4.612, 5.086, 11.508], [7.668, 3.75, 12.251], [8.017, 6.418, 11.852], [1.061, 4.887, 7.734], [9.777, 9.529, 12.294], [0.24, 6.236, 8.127], [2.949, 3.075, 7.123], [9.174, 3.035, 7.864], [0.988, 7.881, 5.895], [8.313, 4.978, 11.4], [3.277, 5.339, 10.776], [4.939, 6.402, 5.236], [7.831, 2.153, 5.806], [8.982, 0.021, 11.316], [0.194, 6.273, 9.715], [4.55, 7.909, 7.316], [4.53, 1.261, 10.338], [6.599, 3.22, 7.864], [0.977, 0.293, 7.778], [2.572, 4.368, 7.997], [7.235, 2.305, 11.684], [0.06, 10.279, 9.094], [0.474, 5.819, 11.27], [4.448, 9.292, 9.615], [10.41, 6.859, 5.174], [4.49, 8.197, 12.029], [3.802, 6.824, 6.351], [7.495, 2.34, 10.054], [9.294, 2.764, 6.24], [7.986, 4.751, 9.717], [5.089, 1.95, 5.968], [4.492, 7.869, 10.477], [3.026, 4.258, 9.52], [7.906, 3.385, 8.841], [8.231, 1.13, 12.205], [3.947, 0.714, 7.869], [5.787, 2.089, 12.32], [9.305, 6.053, 7.391], [10.068, 0.827, 10.333], [6.349, 5.993, 7.346], [1.899, 5.172, 11.623], [4.28, 1.517, 11.977], [7.565, 9.588, 8.84], [6.233, 4.165, 5.409], [0.284, 7.157, 12.089], [6.339, 5.727, 5.739], [6.504, 0.295, 8.614], [4.908, 0.304, 9.128], [0.565, 8.625, 12.764], [2.498, 0.951, 5.724], [7.126, 8.416, 7.821], [6.422, 2.822, 6.277], [9.533, 4.225, 5.515], [9.944, 4.599, 11.525], [5.737, 7.138, 9.648], [3.219, 6.896, 10.1], [4.159, 0.117, 12.812], [5.906, 7.376, 8.051], [3.823, 1.37, 16.31], [8.898, 3.045, 18.683], [5.642, 9.16, 16.936], [8.838, 7.055, 22.397], [5.401, 8.199, 18.648], [1.835, 8.309, 20.813], [3.524, 8.91, 19.091], [1.838, 0.334, 21.007], [3.587, 9.721, 21.296], [5.337, 8.309, 20.815], [7.044, 5.637, 17.291], [0.09, 5.905, 22.82], [3.587, 3.098, 22.768], [8.838, 5.582, 21.011], [0.088, 8.345, 22.769], [5.336, 3.058, 20.811], [7.083, 3.097, 22.767], [7.087, 8.347, 22.772], [3.589, 0.658, 22.821], [8.776, 9.822, 17.021], [3.821, 4.212, 19.036], [6.866, 5.898, 15.414], [3.588, 4.47, 21.296], [0.088, 9.72, 21.299], [1.975, 0.636, 16.396], [7.138, 7.071, 18.855], [0.088, 3.097, 22.765], [7.086, 0.658, 22.826], [1.838, 3.06, 20.811], [7.051, 9.599, 19.113], [8.738, 4.326, 17.122], [3.588, 5.907, 22.823], [3.352, 5.969, 15.332], [8.837, 8.309, 20.815], [5.339, 0.334, 21.007], [0.293, 0.031, 17.269], [4.55, 1.311, 18.103], [5.336, 5.584, 21.008], [10.442, 4.324, 19.121], [7.087, 9.72, 21.301], [10.407, 7.04, 19.003], [1.839, 7.054, 22.395], [5.47, 2.981, 18.758], [7.223, 1.817, 18.325], [6.862, 0.202, 17.177], [8.836, 0.333, 21.012], [0.505, 8.358, 14.316], [5.338, 1.805, 22.395], [3.365, 3.232, 16.024], [8.837, 1.805, 22.396], [5.337, 7.055, 22.397], [7.086, 5.908, 22.821], [8.843, 6.925, 17.065], [1.851, 7.296, 15.501], [10.096, 1.726, 17.852], [0.088, 0.658, 22.822], [1.839, 1.807, 22.394], [4.99, 6.524, 17.603], [0.215, 9.589, 19.076], [1.735, 7.938, 18.772], [7.086, 4.471, 21.296], [1.32, 8.619, 16.939], [0.088, 4.47, 21.295], [2.056, 6.212, 17.694], [7.109, 4.255, 19.216], [0.465, 5.88, 15.59], [8.751, 8.262, 18.606], [1.84, 5.585, 21.004], [10.354, 5.617, 17.504], [3.584, 8.348, 22.766], [8.837, 3.059, 20.812], [3.717, 4.984, 17.091], [5.222, 7.426, 15.212], [5.637, 4.053, 17.051], [6.53, 3.506, 14.99], [5.817, 1.146, 15.714], [3.356, 4.265, 13.756], [5.622, 4.701, 9.585], [8.852, 6.716, 14.649], [2.475, 8.814, 8.625], [3.351, 8.538, 14.422], [9.144, 7.783, 10.609], [3.083, 2.47, 12.295], [0.989, 2.559, 11.617]]}, "structure_after_r2SCAN": {"cell_angstrom": [10.5, 10.5, 28.0], "elements": "Si O O O O O O O O O Si Si O Si O O O O O Si O O Si Si Si O O Si O O O O O Si Si Si Si O O O Si O Si O O Si O Si O O O O O O O Si Si O O Si O Si Si O O Si O O O O O Si Hf Hf O Hf Hf O O O Hf O Hf O O O O O O O O O O O Hf Hf O O O O O O O O O O O Hf O O O Hf O Hf Hf O Hf O O Hf O Hf Hf O O Hf O O Hf O O Hf Hf O Hf O O O Hf O Hf O O Hf Na O Na O Na Na Na Na O Na O Na", "tags": "010010000000111110100001100110100011110101010110101010110010011000011110111212122212222222211122112221121221121212111212122211122111212111121221111111111111", "positions_angstrom": [[1.001, 0.464, 6.172], [0.657, 9.061, 9.782], [0.733, 9.462, 5.546], [10.414, 1.648, 5.831], [2.116, 9.228, 12.182], [9.079, 9.995, 8.51], [3.467, 5.588, 7.384], [7.79, 6.24, 5.184], [2.524, 7.428, 5.559], [0.857, 7.606, 7.497], [3.625, 1.691, 6.636], [9.263, 5.832, 5.767], [7.849, 9.642, 10.515], [3.596, 9.233, 12.92], [4.613, 5.181, 11.511], [7.676, 3.846, 12.192], [7.973, 6.537, 11.623], [1.061, 4.887, 7.734], [9.892, 9.632, 12.292], [0.24, 6.236, 8.127], [2.949, 3.075, 7.123], [9.174, 3.035, 7.864], [0.988, 7.881, 5.895], [8.318, 5.07, 11.336], [3.268, 5.381, 10.783], [4.939, 6.402, 5.236], [7.831, 2.153, 5.806], [9.028, 0.083, 11.33], [0.212, 6.308, 9.71], [4.55, 7.909, 7.316], [4.548, 1.349, 10.269], [6.599, 3.22, 7.864], [0.977, 0.293, 7.778], [2.572, 4.368, 7.997], [7.29, 2.369, 11.683], [0.054, 10.312, 9.099], [0.482, 5.902, 11.288], [4.472, 9.306, 9.611], [10.41, 6.859, 5.174], [4.598, 8.23, 12.015], [3.802, 6.824, 6.351], [7.526, 2.347, 10.047], [9.294, 2.764, 6.24], [8.01, 4.763, 9.663], [5.089, 1.95, 5.968], [4.53, 7.876, 10.482], [3.032, 4.297, 9.52], [7.906, 3.385, 8.841], [8.302, 1.215, 12.215], [3.947, 0.714, 7.869], [5.829, 2.158, 12.252], [9.305, 6.053, 7.391], [10.075, 0.878, 10.296], [6.349, 5.993, 7.346], [1.894, 5.225, 11.623], [4.322, 1.612, 11.91], [7.565, 9.588, 8.84], [6.233, 4.165, 5.409], [0.296, 7.246, 12.088], [6.339, 5.727, 5.739], [6.504, 0.295, 8.614], [4.915, 0.316, 9.127], [0.685, 8.705, 12.766], [2.498, 0.951, 5.724], [7.126, 8.416, 7.821], [6.422, 2.822, 6.277], [9.533, 4.225, 5.515], [9.937, 4.7, 11.549], [5.743, 7.129, 9.634], [3.227, 6.94, 10.098], [4.237, 0.19, 12.672], [5.906, 7.376, 8.051], [4.249, 1.574, 16.281], [9.303, 3.24, 18.626], [6.066, 9.379, 16.866], [9.276, 7.278, 22.33], [5.827, 8.418, 18.589], [2.272, 8.532, 20.746], [3.951, 9.115, 18.998], [2.275, 0.557, 20.94], [4.025, 9.944, 21.229], [5.774, 8.532, 20.748], [7.462, 5.856, 17.262], [0.528, 6.128, 22.754], [4.025, 3.321, 22.701], [9.275, 5.805, 20.944], [0.525, 8.568, 22.702], [5.773, 3.281, 20.744], [7.521, 3.32, 22.7], [7.524, 8.57, 22.705], [4.026, 0.881, 22.754], [9.222, 10.003, 16.933], [4.241, 4.444, 18.96], [7.286, 6.11, 15.368], [4.025, 4.693, 21.229], [0.525, 9.942, 21.232], [2.386, 0.857, 16.278], [7.56, 7.293, 18.807], [0.526, 3.319, 22.699], [7.524, 0.88, 22.759], [2.275, 3.282, 20.744], [7.485, 9.819, 19.024], [9.143, 4.512, 17.049], [4.026, 6.13, 22.757], [3.75, 6.158, 15.254], [9.274, 8.532, 20.748], [5.777, 0.556, 20.94], [0.718, 0.238, 17.192], [4.898, 1.556, 18.082], [5.774, 5.807, 20.941], [10.866, 4.501, 19.038], [7.524, 9.943, 21.234], [10.849, 7.236, 18.956], [2.276, 7.277, 22.328], [5.891, 3.191, 18.713], [7.62, 2.026, 18.247], [7.332, 0.386, 17.117], [9.274, 0.556, 20.945], [0.717, 8.459, 14.309], [5.776, 2.028, 22.328], [3.811, 3.433, 15.941], [9.275, 2.028, 22.329], [5.774, 7.278, 22.33], [7.523, 6.131, 22.754], [9.271, 7.115, 17.042], [2.209, 7.409, 15.5], [10.462, 1.922, 17.724], [0.526, 0.88, 22.755], [2.276, 2.029, 22.328], [5.408, 6.752, 17.526], [0.654, 9.802, 18.998], [2.155, 8.172, 18.717], [7.523, 4.694, 21.229], [1.725, 8.827, 16.862], [0.526, 4.693, 21.229], [2.466, 6.446, 17.578], [7.54, 4.474, 19.136], [0.84, 5.987, 15.525], [9.193, 8.459, 18.57], [2.278, 5.807, 20.938], [10.769, 5.794, 17.477], [4.021, 8.571, 22.7], [9.274, 3.282, 20.746], [4.154, 5.186, 17.045], [5.594, 7.648, 15.213], [6.054, 4.272, 17.006], [7.042, 3.682, 15.101], [6.247, 1.358, 15.67], [3.756, 4.397, 13.794], [5.65, 4.669, 9.682], [9.286, 6.976, 14.785], [2.468, 8.776, 8.72], [3.555, 8.713, 14.394], [9.24, 7.904, 10.596], [3.158, 2.596, 12.241], [1.001, 2.763, 12.075]]}, "run_times": ["melt and quench of 2 cells with the learned potential PET-MAD, 64 runs (156 atoms): 2,113 to 5,849 s each on 4 vCPUs (AMD EPYC, Intel Xeon).", "r²SCAN relaxation, 127 runs (156 atoms): 108 to 734 s each on 16 vCPUs (AMD EPYC, Intel Xeon).", "HSE06 single point, 4 runs (156 atoms): 373 to 751 s each on 16 vCPUs (AMD EPYC, Intel Xeon)."]}